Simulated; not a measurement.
{"formula": "SiO2", "space_group": "Cmc2_1", "property": "orbital make-up of the electronic states", "method": {"name": "r²SCAN, with Löwdin's projections of the states", "program": "our DFT code", "known_error": "In our tests on 61 crystals, our DFT code and VASP agreed within 0.05 eV on a centre and 1 point on a share nine times in ten, but another choice of orbitals often changes a share by 10 to 60% of itself, and typically moves a centre by 0.1 eV, or by 0.3 for an early metal's d and 0.7 for a metal's p."}, "notes": ["Our DFT code projects the states on free atoms' orbitals, made orthogonal by Löwdin's method, and our own script averages over energy, so counts and shares are approximate.", "A shell's centre is the mean energy of the middle 80% of its filled states, over all its element's atoms, and its marks are the means around their 10% and 90% points. Its count includes its share of the bonds, so a formally empty shell has one too.", "What a shell has below the lowest energy that is counted, as in the 2s bands of N, O and F, is left out, so its count can be short.", "Energies are from the valence-band top, and states are counted down to −12 eV. A shell may have gaps between its marks, so its centre is a mean and needn't be a level. Weight in a distant band can pull a mark far out, and the centre too.", "The shares of the highest filled and the lowest empty state are means over any states that are degenerate with them. Those within 0.3 eV can differ, since a flatter band nearby can outweigh that state.", "The remaining notes are on the crystal's structure and ground state.", "The gap in r²SCAN is typically 20 to 30% too narrow, by our tests."], "caution": "Some of these results are doubtful; see the notes after them.", "values": {"filled_shells": {"Si 3p": {"electrons_per_atom": 0.9, "centre_eV": -4.55, "lower_mark_eV": -6.8, "upper_mark_eV": -1.8}, "O 2p": {"electrons_per_atom": 5.2, "centre_eV": -2.67, "lower_mark_eV": -6.7, "upper_mark_eV": -0.4}}, "shares_within_0.3_eV_of_the_valence_band_top_percent": {"O 2p": 98, "Si 3p": 1, "the rest": 1}, "shares_within_0.3_eV_of_the_conduction_band_bottom_percent": {"Si 3p": 7, "O 2p": 3, "the rest": 90}, "shares_of_the_highest_filled_state_percent": {"O 2p": 99, "the rest": 1}, "shares_of_the_lowest_empty_state_percent": {"O 2p": 2, "the rest": 97}}, "structure": {"cell": {"a": 14.031, "b": 17.374, "c": 5.054}, "sites": [["Si", "4a", 0, 0.1218, 0], ["Si", "4a", 0, 0.2262, 0.5], ["Si", "8b", 0.2043, 0.0487, 0.0664], ["Si", "8b", 0.2061, 0.2887, 0.5673], ["O", "4a", 0, 0.1535, 0.6996], ["O", "4a", 0, 0.1945, 0.1996], ["O", "8b", 0.0925, 0.279, 0.5477], ["O", "8b", 0.0924, 0.0692, 0.0478], ["O", "8b", 0.2288, 0.0193, 0.3607], ["O", "8b", 0.2322, 0.3767, 0.4992], ["O", "8b", 0.2414, 0.2688, 0.8633]], "relaxed_in": "r²SCAN", "starting_structure": "a calculated one from the Materials Project"}, "ground_state": {"method": "r²SCAN", "program": "our DFT code", "energy_above_hull_meV_per_atom": 13, "magnetic_order": "none"}, "notes_on_the_results": {"notes": ["The rest of the states lies in shells that aren't named, such as most elements' outer s, or in no orbital, as between the atoms. At the conduction-band bottom it is so large that the named shells are a poor description.", "The remaining notes are on the crystal's structure and ground state.", "The crystal lies 13 meV per atom above another structure of this formula, a measured one (COD 9005017) in space group P3_221."]}, "run_times": {"this_property": ["Our DFT code, r²SCAN single point with density of states (36 atoms, 45 k-points, 275-point k-mesh for the density of states): 71 s on 16 vCPUs (AMD EPYC)."]}}